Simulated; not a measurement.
{"material": "amorphous La₀.₈Ti₀.₂O₁.₃₇N₀.₁₅ on 4H-SiC", "family": "amorphous insulators on GaN and silicon carbide", "design": {"channel": "4H-SiC", "host": "La", "guest": "Ti", "share": 0.2, "nitrogen": 0.1}, "what": "one periodic stack of amorphous La₀.₈Ti₀.₂O₁.₃₇N₀.₁₅ and 4H-SiC(0001), with two interfaces", "formula": "La28Ti7C120H24N6O59Si120", "method": "Quenched from the melt with the learned potential PET-MAD, and partly relaxed in r²SCAN with the channel's inner planes held. The barriers use this stack's line-up, HSE06 edges for the channel, and dielectric-dependent PBE0 edges for the vibrating glass. The channel is two mirrored halves, whose backs are capped with hydrogen and face each other across a gap.", "check_against_measurements": {"summary": "Barriers for holes were compared with 18 photoemission values from three groups, mostly of simple oxides on GaN. A change of insulator within one group's values was 0.63 eV off, against 1.03 eV for predicting no change, but among the metal oxides alone it was hardly better than predicting no change. Barriers for electrons failed the same check (1.6 eV off, no better than no change), and oxynitrides, the interface's own dipole and the other properties are unchecked.", "properties": {"barrier for holes": {"bar": "missed, with an error in a change of 0.63 eV, where 0.5 was allowed and predicting no change gives 1.03", "least_change_taken_as_resolved": "0.65 eV"}}, "failed": {"barrier for electrons": "an error in a change of 1.63 eV, against a bar of 0.50 and 1.60 for predicting no change"}}, "known_limit": "Against 12 measured cases on GaN and SiC, ten of this method's conduction edges were within about 0.8 eV, as often high as low. MgO's was about 3 eV too low, and that of an oxide of Al and Ti 1.5 eV too high. So a change in the barrier for electrons between insulators was no better than predicting none.", "caveats": ["By our own rule, a cell is partly crystallised if its cations' strongest Bragg peak is over half a perfect crystal's. Glassy ones have 0.15 to 0.4 of it, and some lie between.", "The hybrid's gaps of these glasses can miss those of real films by about 2 eV either way. Silica's is 9.9 eV against a measured 8.9 (Afanas'ev and Stesmans, 2000), and MgO's barriers on GaN are 2.3 eV for holes and 0.1 for electrons, against a measured 1.2 and 2.8 (Supardan and colleagues, 2019)."], "quench_ps": 13.8, "partly_crystallised": false, "strongest_bragg_peak_of_the_cations": 0.286, "barriers_ev": {"electrons": 0.078, "holes": 1.173}, "r2scan_gap_at_one_k_point_ev": 1.452, "largest_force_left_ev_angstrom": 0.17, "structure_from_learned_potential": {"lattice_angstrom": [[9.228, 5.328, 0.0], [-9.228, 5.328, 0.0], [0.0, 0.0, 46.279]], "sites_fractional": [["Si", 0.0027, 0.5004, 0.5932], ["Si", 0.1651, 0.8304, 0.5967], ["Si", 0.9957, 0.0039, 0.5912], ["Si", 0.1666, 0.3333, 0.5875], ["Si", 0.336, 0.672, 0.5925], ["Si", 0.3348, 0.168, 0.5939], ["Si", 0.4909, 0.4943, 0.5957], ["Si", 0.6671, 0.8394, 0.5922], ["Si", 0.4985, 0.0028, 0.5915], ["Si", 0.6663, 0.3398, 0.5918], ["Si", 0.8327, 0.6689, 0.5926], ["Si", 0.8327, 0.1678, 0.5902], ["C", 0.1667, 0.6675, 0.5795], ["C", 0.3295, 0.999, 0.5796], ["C", 0.1682, 0.1669, 0.5781], ["C", 0.3329, 0.5032, 0.5785], ["C", 0.5004, 0.8366, 0.5782], ["C", 0.4985, 0.3346, 0.5791], ["C", 0.6623, 0.6661, 0.5802], ["C", 0.8313, 0.0024, 0.577], ["C", 0.667, 0.1718, 0.5782], ["C", 0.8359, 0.5027, 0.579], ["C", 0.0006, 0.8361, 0.5798], ["C", 0.9989, 0.3338, 0.5779], ["Si", 0.1666, 0.6675, 0.5385], ["Si", 0.3318, 0.9993, 0.5386], ["Si", 0.1674, 0.1664, 0.5374], ["Si", 0.3338, 0.5008, 0.5377], ["Si", 0.4998, 0.8337, 0.5378], ["Si", 0.4998, 0.3337, 0.5382], ["Si", 0.6654, 0.6661, 0.5388], ["Si", 0.8325, 0.9998, 0.537], ["Si", 0.6663, 0.1675, 0.5376], ["Si", 0.8339, 0.5006, 0.5381], ["Si", 0.0006, 0.8336, 0.5386], ["Si", 0.9999, 0.3338, 0.5371], ["C", 0.1667, 0.5, 0.5243], ["C", 0.3333, 0.8333, 0.5243], ["C", 0.1667, 1.0, 0.5243], ["C", 0.3333, 0.3333, 0.5243], ["C", 0.5, 0.6667, 0.5243], ["C", 0.5, 0.1667, 0.5243], ["C", 0.6667, 0.5, 0.5243], ["C", 0.8333, 0.8333, 0.5243], ["C", 0.6667, 1.0, 0.5243], ["C", 0.8333, 0.3333, 0.5243], ["C", 0.0, 0.6667, 0.5243], ["C", 0.0, 0.1667, 0.5243], ["Si", 0.1667, 0.5, 0.4833], ["Si", 0.3333, 0.8333, 0.4833], ["Si", 0.1667, 1.0, 0.4833], ["Si", 0.3333, 0.3333, 0.4833], ["Si", 0.5, 0.6667, 0.4833], ["Si", 0.5, 0.1667, 0.4833], ["Si", 0.6667, 0.5, 0.4833], ["Si", 0.8333, 0.8333, 0.4833], ["Si", 0.6667, 1.0, 0.4833], ["Si", 0.8333, 0.3333, 0.4833], ["Si", 0.0, 0.6667, 0.4833], ["Si", 0.0, 0.1667, 0.4833], ["C", 0.1667, 0.6667, 0.4697], ["C", 0.3333, 0.0, 0.4697], ["C", 0.1667, 0.1667, 0.4697], ["C", 0.3333, 0.5, 0.4697], ["C", 0.5, 0.8333, 0.4697], ["C", 0.5, 0.3333, 0.4697], ["C", 0.6667, 0.6667, 0.4697], ["C", 0.8333, 0.0, 0.4697], ["C", 0.6667, 0.1667, 0.4697], ["C", 0.8333, 0.5, 0.4697], ["C", 0.0, 0.8333, 0.4697], ["C", 0.0, 0.3333, 0.4697], ["Si", 0.1667, 0.6667, 0.4289], ["Si", 0.3333, 0.0, 0.4289], ["Si", 0.1667, 0.1667, 0.4289], ["Si", 0.3333, 0.5, 0.4289], ["Si", 0.5, 0.8333, 0.4289], ["Si", 0.5, 0.3333, 0.4289], ["Si", 0.6667, 0.6667, 0.4289], ["Si", 0.8333, 0.0, 0.4289], ["Si", 0.6667, 0.1667, 0.4289], ["Si", 0.8333, 0.5, 0.4289], ["Si", 0.0, 0.8333, 0.4289], ["Si", 0.0, 0.3333, 0.4289], ["C", 1.0, 0.5, 0.4155], ["C", 0.1667, 0.8333, 0.4155], ["C", 0.0, 0.0, 0.4155], ["C", 0.1667, 0.3333, 0.4155], ["C", 0.3333, 0.6667, 0.4155], ["C", 0.3333, 0.1667, 0.4155], ["C", 0.5, 0.5, 0.4155], ["C", 0.6667, 0.8333, 0.4155], ["C", 0.5, 1.0, 0.4155], ["C", 0.6667, 0.3333, 0.4155], ["C", 0.8333, 0.6667, 0.4155], ["C", 0.8333, 0.1667, 0.4155], ["Si", 1.0, 0.5, 0.3745], ["Si", 0.1667, 0.8333, 0.3745], ["Si", 0.0, 0.0, 0.3745], ["Si", 0.1667, 0.3333, 0.3745], ["Si", 0.3333, 0.6667, 0.3745], ["Si", 0.3333, 0.1667, 0.3745], ["Si", 0.5, 0.5, 0.3745], ["Si", 0.6667, 0.8333, 0.3745], ["Si", 0.5, 1.0, 0.3745], ["Si", 0.6667, 0.3333, 0.3745], ["Si", 0.8333, 0.6667, 0.3745], ["Si", 0.8333, 0.1667, 0.3745], ["C", 0.1667, 0.6667, 0.3609], ["C", 0.3333, 0.0, 0.3609], ["C", 0.1667, 0.1667, 0.3609], ["C", 0.3333, 0.5, 0.3609], ["C", 0.5, 0.8333, 0.3609], ["C", 0.5, 0.3333, 0.3609], ["C", 0.6667, 0.6667, 0.3609], ["C", 0.8333, 0.0, 0.3609], ["C", 0.6667, 0.1667, 0.3609], ["C", 0.8333, 0.5, 0.3609], ["C", 0.0, 0.8333, 0.3609], ["C", 0.0, 0.3333, 0.3609], ["H", 0.1667, 0.6667, 0.3378], ["H", 0.3333, 0.0, 0.3378], ["H", 0.1667, 0.1667, 0.3378], ["H", 0.3333, 0.5, 0.3378], ["H", 0.5, 0.8333, 0.3378], ["H", 0.5, 0.3333, 0.3378], ["H", 0.6667, 0.6667, 0.3378], ["H", 0.8333, 0.0, 0.3378], ["H", 0.6667, 0.1667, 0.3378], ["H", 0.8333, 0.5, 0.3378], ["H", 0.0, 0.8333, 0.3378], ["H", 0.0, 0.3333, 0.3378], ["Si", 0.0013, 0.5029, 0.9969], ["Si", 0.1679, 0.8372, 0.9996], ["Si", 0.9984, 0.0017, 0.0003], ["Si", 0.1685, 0.3343, 0.9985], ["Si", 0.3378, 0.6645, 0.9986], ["Si", 0.3357, 0.1683, 0.9974], ["Si", 0.5051, 0.5026, 0.9999], ["Si", 0.6666, 0.8341, 0.0057], ["Si", 0.4987, 0.997, 0.9991], ["Si", 0.6681, 0.3369, 0.9995], ["Si", 0.8362, 0.6756, 0.9999], ["Si", 0.829, 0.1638, 0.9984], ["C", 0.1692, 0.6675, 0.0119], ["C", 0.335, 0.0023, 0.0129], ["C", 0.1685, 0.1679, 0.0126], ["C", 0.3353, 0.4993, 0.0132], ["C", 0.498, 0.8324, 0.0143], ["C", 0.5004, 0.3338, 0.0132], ["C", 0.6684, 0.6675, 0.0151], ["C", 0.8337, 0.0029, 0.0147], ["C", 0.6654, 0.1668, 0.0128], ["C", 0.8363, 0.505, 0.0123], ["C", 0.0022, 0.8371, 0.0141], ["C", 0.9988, 0.3337, 0.0115], ["Si", 0.1669, 0.6664, 0.0534], ["Si", 0.3337, 0.0009, 0.0538], ["Si", 0.1676, 0.1671, 0.0537], ["Si", 0.3333, 0.4995, 0.054], ["Si", 0.4992, 0.833, 0.0549], ["Si", 0.4995, 0.3328, 0.0539], ["Si", 0.6669, 0.6665, 0.0553], ["Si", 0.8335, 0.0008, 0.0551], ["Si", 0.6664, 0.1668, 0.0538], ["Si", 0.8344, 0.501, 0.0537], ["Si", 0.0006, 0.834, 0.0545], ["Si", 0.9997, 0.3337, 0.0533], ["C", 0.1667, 0.5, 0.0679], ["C", 0.3333, 0.8333, 0.0679], ["C", 0.1667, 1.0, 0.0679], ["C", 0.3333, 0.3333, 0.0679], ["C", 0.5, 0.6667, 0.0679], ["C", 0.5, 0.1667, 0.0679], ["C", 0.6667, 0.5, 0.0679], ["C", 0.8333, 0.8333, 0.0679], ["C", 0.6667, 1.0, 0.0679], ["C", 0.8333, 0.3333, 0.0679], ["C", 0.0, 0.6667, 0.0679], ["C", 0.0, 0.1667, 0.0679], ["Si", 0.1667, 0.5, 0.1088], ["Si", 0.3333, 0.8333, 0.1088], ["Si", 0.1667, 1.0, 0.1088], ["Si", 0.3333, 0.3333, 0.1088], ["Si", 0.5, 0.6667, 0.1088], ["Si", 0.5, 0.1667, 0.1088], ["Si", 0.6667, 0.5, 0.1088], ["Si", 0.8333, 0.8333, 0.1088], ["Si", 0.6667, 1.0, 0.1088], ["Si", 0.8333, 0.3333, 0.1088], ["Si", 0.0, 0.6667, 0.1088], ["Si", 0.0, 0.1667, 0.1088], ["C", 0.1667, 0.6667, 0.1224], ["C", 0.3333, 0.0, 0.1224], ["C", 0.1667, 0.1667, 0.1224], ["C", 0.3333, 0.5, 0.1224], ["C", 0.5, 0.8333, 0.1224], ["C", 0.5, 0.3333, 0.1224], ["C", 0.6667, 0.6667, 0.1224], ["C", 0.8333, 0.0, 0.1224], ["C", 0.6667, 0.1667, 0.1224], ["C", 0.8333, 0.5, 0.1224], ["C", 0.0, 0.8333, 0.1224], ["C", 0.0, 0.3333, 0.1224], ["Si", 0.1667, 0.6667, 0.1632], ["Si", 0.3333, 0.0, 0.1632], ["Si", 0.1667, 0.1667, 0.1632], ["Si", 0.3333, 0.5, 0.1632], ["Si", 0.5, 0.8333, 0.1632], ["Si", 0.5, 0.3333, 0.1632], ["Si", 0.6667, 0.6667, 0.1632], ["Si", 0.8333, 0.0, 0.1632], ["Si", 0.6667, 0.1667, 0.1632], ["Si", 0.8333, 0.5, 0.1632], ["Si", 0.0, 0.8333, 0.1632], ["Si", 0.0, 0.3333, 0.1632], ["C", 1.0, 0.5, 0.1767], ["C", 0.1667, 0.8333, 0.1767], ["C", 0.0, 0.0, 0.1767], ["C", 0.1667, 0.3333, 0.1767], ["C", 0.3333, 0.6667, 0.1767], ["C", 0.3333, 0.1667, 0.1767], ["C", 0.5, 0.5, 0.1767], ["C", 0.6667, 0.8333, 0.1767], ["C", 0.5, 1.0, 0.1767], ["C", 0.6667, 0.3333, 0.1767], ["C", 0.8333, 0.6667, 0.1767], ["C", 0.8333, 0.1667, 0.1767], ["Si", 1.0, 0.5, 0.2176], ["Si", 0.1667, 0.8333, 0.2176], ["Si", 0.0, 0.0, 0.2176], ["Si", 0.1667, 0.3333, 0.2176], ["Si", 0.3333, 0.6667, 0.2176], ["Si", 0.3333, 0.1667, 0.2176], ["Si", 0.5, 0.5, 0.2176], ["Si", 0.6667, 0.8333, 0.2176], ["Si", 0.5, 1.0, 0.2176], ["Si", 0.6667, 0.3333, 0.2176], ["Si", 0.8333, 0.6667, 0.2176], ["Si", 0.8333, 0.1667, 0.2176], ["C", 0.1667, 0.6667, 0.2313], ["C", 0.3333, 0.0, 0.2313], ["C", 0.1667, 0.1667, 0.2313], ["C", 0.3333, 0.5, 0.2313], ["C", 0.5, 0.8333, 0.2313], ["C", 0.5, 0.3333, 0.2313], ["C", 0.6667, 0.6667, 0.2313], ["C", 0.8333, 0.0, 0.2313], ["C", 0.6667, 0.1667, 0.2313], ["C", 0.8333, 0.5, 0.2313], ["C", 0.0, 0.8333, 0.2313], ["C", 0.0, 0.3333, 0.2313], ["H", 0.1667, 0.6667, 0.2544], ["H", 0.3333, 0.0, 0.2544], ["H", 0.1667, 0.1667, 0.2544], ["H", 0.3333, 0.5, 0.2544], ["H", 0.5, 0.8333, 0.2544], ["H", 0.5, 0.3333, 0.2544], ["H", 0.6667, 0.6667, 0.2544], ["H", 0.8333, 0.0, 0.2544], ["H", 0.6667, 0.1667, 0.2544], ["H", 0.8333, 0.5, 0.2544], ["H", 0.0, 0.8333, 0.2544], ["H", 0.0, 0.3333, 0.2544], ["La", 0.6231, 0.5454, 0.8643], ["O", 0.0043, 0.5102, 0.961], ["La", 0.99, 0.2658, 0.928], ["O", 0.3399, 0.1681, 0.9618], ["O", 0.0069, 0.4871, 0.6284], ["O", 0.1355, 0.6466, 0.7645], ["La", 0.1192, 0.9906, 0.9295], ["O", 0.7866, 0.3073, 0.9128], ["O", 0.3739, 0.442, 0.8566], ["N", 0.2834, 0.1147, 0.6984], ["O", 0.5289, 0.8255, 0.7615], ["O", 0.3475, 0.6757, 0.6276], ["O", 0.0392, 0.4072, 0.8072], ["O", 0.2015, 0.2208, 0.9057], ["O", 0.7856, 0.7618, 0.8409], ["La", 0.6479, 0.0727, 0.7343], ["Ti", 0.2861, 0.0124, 0.7281], ["O", 0.1862, 0.4183, 0.7512], ["O", 0.6691, 0.6601, 0.9077], ["O", 0.3309, 0.1701, 0.6289], ["La", 0.1482, 0.2262, 0.7211], ["O", 0.5273, 0.5187, 0.9654], ["O", 0.0724, 0.2147, 0.6754], ["O", 0.1917, 0.5036, 0.9054], ["O", 0.8502, 0.0398, 0.8101], ["Ti", 0.4474, 0.2051, 0.7825], ["O", 0.2263, 0.6184, 0.6856], ["La", 0.3731, 0.4357, 0.928], ["O", 0.5852, 0.7973, 0.6939], ["O", 0.2658, 0.1227, 0.7593], ["La", 0.3574, 0.8352, 0.7944], ["O", 0.3324, 0.0048, 0.8973], ["Ti", 0.6552, 0.467, 0.7542], ["O", 0.7193, 0.5325, 0.6849], ["O", 0.8318, 0.6985, 0.9652], ["N", 0.1611, 0.8178, 0.6337], ["La", 0.1803, 0.4776, 0.8557], ["Ti", 0.0472, 0.4421, 0.7694], ["Ti", 0.6672, 0.1747, 0.6413], ["O", 0.9094, 0.8485, 0.7716], ["O", 0.9403, 0.2707, 0.8666], ["Ti", 0.7933, 0.316, 0.8736], ["O", 0.9875, 0.0271, 0.6254], ["O", 0.094, 0.8505, 0.7308], ["O", 0.679, 0.8608, 0.627], ["O", 0.5965, 0.5996, 0.7482], ["O", 0.979, 0.9998, 0.9657], ["O", 0.9103, 0.0098, 0.9111], ["La", 0.7913, 0.5384, 0.93], ["O", 0.3363, 0.1675, 0.8152], ["O", 0.8312, 0.1766, 0.626], ["La", 0.0297, 0.7553, 0.8567], ["O", 0.2312, 0.7235, 0.8479], ["O", 0.3615, 0.4323, 0.6951], ["La", 0.8388, 0.0355, 0.6673], ["O", 0.5491, 0.291, 0.7374], ["La", 0.8407, 0.9892, 0.8651], ["La", 0.3814, 0.8449, 0.665], ["O", 0.5283, 0.3526, 0.9012], ["La", 0.5368, 0.1561, 0.9317], ["Ti", 0.0238, 0.7469, 0.7645], ["La", 0.3925, 0.6375, 0.7252], ["La", 0.2036, 0.6971, 0.9326], ["La", 0.7668, 0.2035, 0.8086], ["O", 0.8337, 0.503, 0.8631], ["La", 0.4941, 0.3261, 0.6757], ["O", 0.3531, 0.6633, 0.9636], ["N", 0.639, 0.1738, 0.8538], ["La", 0.3271, 0.1928, 0.8679], ["O", 0.8161, 0.1421, 0.9634], ["O", 0.023, 0.7365, 0.9062], ["O", 0.5326, 0.8429, 0.8246], ["O", 0.8609, 0.0425, 0.7213], ["O", 0.6196, 0.9163, 0.8981], ["N", 0.4625, 0.4753, 0.6319], ["La", 0.6411, 0.6708, 0.6565], ["O", 0.4954, 0.9793, 0.9642], ["La", 0.6817, 0.7929, 0.7966], ["La", 0.7126, 0.856, 0.9392], ["O", 0.1643, 0.8433, 0.9645], ["La", 0.81, 0.8008, 0.7234], ["La", 0.952, 0.6105, 0.6623], ["La", 0.0854, 0.0447, 0.8016], ["O", 0.8312, 0.6618, 0.6276], ["O", 0.174, 0.3371, 0.9632], ["O", 0.1175, 0.8362, 0.7992], ["O", 0.6036, 0.4, 0.7909], ["O", 0.6676, 0.1441, 0.6798], ["O", 0.6659, 0.3394, 0.6281], ["La", 0.4668, 0.9248, 0.8674], ["O", 0.8637, 0.299, 0.7597], ["O", 0.855, 0.5884, 0.7508], ["N", 0.5228, 0.0856, 0.7815], ["O", 0.4025, 0.9366, 0.7185], ["La", 0.1369, 0.0019, 0.6568], ["O", 0.6698, 0.3435, 0.9645], ["La", 0.225, 0.4456, 0.653], ["N", 0.5103, 0.0157, 0.6282], ["O", 0.9018, 0.8497, 0.6781], ["O", 0.0763, 0.0055, 0.8516]]}, "structure_after_r2scan": {"lattice_angstrom": [[9.228, 5.328, 0.0], [-9.228, 5.328, 0.0], [0.0, 0.0, 46.279]], "sites_fractional": [["Si", 0.0025, 0.4991, 0.5933], ["Si", 0.165, 0.8281, 0.5967], ["Si", 0.9943, 0.0012, 0.5914], ["Si", 0.1662, 0.331, 0.5828], ["Si", 0.3343, 0.6698, 0.5926], ["Si", 0.3361, 0.1667, 0.5934], ["Si", 0.4901, 0.4905, 0.5954], ["Si", 0.6656, 0.8357, 0.5924], ["Si", 0.4973, 0.0001, 0.5918], ["Si", 0.6661, 0.3378, 0.5922], ["Si", 0.832, 0.6659, 0.5925], ["Si", 0.831, 0.1638, 0.5906], ["C", 0.1662, 0.6657, 0.5794], ["C", 0.3292, 0.9972, 0.5795], ["C", 0.1676, 0.1647, 0.5781], ["C", 0.3317, 0.5007, 0.5784], ["C", 0.4994, 0.834, 0.5784], ["C", 0.4991, 0.3327, 0.5789], ["C", 0.6617, 0.6637, 0.5802], ["C", 0.8302, 0.9996, 0.5773], ["C", 0.6666, 0.1694, 0.5784], ["C", 0.8356, 0.5003, 0.5791], ["C", 0.9998, 0.8342, 0.58], ["C", 0.9982, 0.3313, 0.5782], ["Si", 0.1665, 0.6676, 0.5386], ["Si", 0.3321, 0.9988, 0.5387], ["Si", 0.1673, 0.1655, 0.5368], ["Si", 0.334, 0.5011, 0.537], ["Si", 0.4996, 0.8336, 0.5379], ["Si", 0.5005, 0.3334, 0.5382], ["Si", 0.6656, 0.6657, 0.5388], ["Si", 0.8318, 0.9989, 0.5373], ["Si", 0.6659, 0.1669, 0.5378], ["Si", 0.8339, 0.5005, 0.5382], ["Si", 0.0003, 0.8332, 0.5388], ["Si", 0.9991, 0.3333, 0.5367], ["C", 0.1667, 0.5, 0.5243], ["C", 0.3333, 0.8333, 0.5243], ["C", 0.1667, 1.0, 0.5243], ["C", 0.3333, 0.3333, 0.5243], ["C", 0.5, 0.6667, 0.5243], ["C", 0.5, 0.1667, 0.5243], ["C", 0.6667, 0.5, 0.5243], ["C", 0.8333, 0.8333, 0.5243], ["C", 0.6667, 1.0, 0.5243], ["C", 0.8333, 0.3333, 0.5243], ["C", 0.0, 0.6667, 0.5243], ["C", 0.0, 0.1667, 0.5243], ["Si", 0.1667, 0.5, 0.4833], ["Si", 0.3333, 0.8333, 0.4833], ["Si", 0.1667, 1.0, 0.4833], ["Si", 0.3333, 0.3333, 0.4833], ["Si", 0.5, 0.6667, 0.4833], ["Si", 0.5, 0.1667, 0.4833], ["Si", 0.6667, 0.5, 0.4833], ["Si", 0.8333, 0.8333, 0.4833], ["Si", 0.6667, 1.0, 0.4833], ["Si", 0.8333, 0.3333, 0.4833], ["Si", 0.0, 0.6667, 0.4833], ["Si", 0.0, 0.1667, 0.4833], ["C", 0.1667, 0.6667, 0.4697], ["C", 0.3333, 0.0, 0.4697], ["C", 0.1667, 0.1667, 0.4697], ["C", 0.3333, 0.5, 0.4697], ["C", 0.5, 0.8333, 0.4697], ["C", 0.5, 0.3333, 0.4697], ["C", 0.6667, 0.6667, 0.4697], ["C", 0.8333, 0.0, 0.4697], ["C", 0.6667, 0.1667, 0.4697], ["C", 0.8333, 0.5, 0.4697], ["C", 0.0, 0.8333, 0.4697], ["C", 0.0, 0.3333, 0.4697], ["Si", 0.1667, 0.6667, 0.4289], ["Si", 0.3333, 0.0, 0.4289], ["Si", 0.1667, 0.1667, 0.4289], ["Si", 0.3333, 0.5, 0.4289], ["Si", 0.5, 0.8333, 0.4289], ["Si", 0.5, 0.3333, 0.4289], ["Si", 0.6667, 0.6667, 0.4289], ["Si", 0.8333, 0.0, 0.4289], ["Si", 0.6667, 0.1667, 0.4289], ["Si", 0.8333, 0.5, 0.4289], ["Si", 0.0, 0.8333, 0.4289], ["Si", 0.0, 0.3333, 0.4289], ["C", 1.0, 0.5, 0.4155], ["C", 0.1667, 0.8333, 0.4155], ["C", 0.0, 0.0, 0.4155], ["C", 0.1667, 0.3333, 0.4155], ["C", 0.3333, 0.6667, 0.4155], ["C", 0.3333, 0.1667, 0.4155], ["C", 0.5, 0.5, 0.4155], ["C", 0.6667, 0.8333, 0.4155], ["C", 0.5, 1.0, 0.4155], ["C", 0.6667, 0.3333, 0.4155], ["C", 0.8333, 0.6667, 0.4155], ["C", 0.8333, 0.1667, 0.4155], ["Si", 1.0, 0.5, 0.3745], ["Si", 0.1667, 0.8333, 0.3745], ["Si", 0.0, 0.0, 0.3745], ["Si", 0.1667, 0.3333, 0.3745], ["Si", 0.3333, 0.6667, 0.3745], ["Si", 0.3333, 0.1667, 0.3745], ["Si", 0.5, 0.5, 0.3745], ["Si", 0.6667, 0.8333, 0.3745], ["Si", 0.5, 1.0, 0.3745], ["Si", 0.6667, 0.3333, 0.3745], ["Si", 0.8333, 0.6667, 0.3745], ["Si", 0.8333, 0.1667, 0.3745], ["C", 0.1667, 0.6667, 0.3609], ["C", 0.3333, 0.0, 0.3609], ["C", 0.1667, 0.1667, 0.3609], ["C", 0.3333, 0.5, 0.3609], ["C", 0.5, 0.8333, 0.3609], ["C", 0.5, 0.3333, 0.3609], ["C", 0.6667, 0.6667, 0.3609], ["C", 0.8333, 0.0, 0.3609], ["C", 0.6667, 0.1667, 0.3609], ["C", 0.8333, 0.5, 0.3609], ["C", 0.0, 0.8333, 0.3609], ["C", 0.0, 0.3333, 0.3609], ["H", 0.1667, 0.6667, 0.3378], ["H", 0.3333, 0.0, 0.3378], ["H", 0.1667, 0.1667, 0.3378], ["H", 0.3333, 0.5, 0.3378], ["H", 0.5, 0.8333, 0.3378], ["H", 0.5, 0.3333, 0.3378], ["H", 0.6667, 0.6667, 0.3378], ["H", 0.8333, 0.0, 0.3378], ["H", 0.6667, 0.1667, 0.3378], ["H", 0.8333, 0.5, 0.3378], ["H", 0.0, 0.8333, 0.3378], ["H", 0.0, 0.3333, 0.3378], ["Si", 0.0006, 0.5008, 0.9975], ["Si", 0.1702, 0.8342, 0.9994], ["Si", 0.0019, 0.0032, 0.0001], ["Si", 0.1672, 0.3327, 0.9991], ["Si", 0.3386, 0.6641, 0.9992], ["Si", 0.3351, 0.1673, 0.9978], ["Si", 0.5026, 0.5016, 0.9999], ["Si", 0.6683, 0.8356, 0.0104], ["Si", 0.5004, 0.9977, 0.0003], ["Si", 0.666, 0.3339, 0.9996], ["Si", 0.8383, 0.6741, 0.9988], ["Si", 0.8288, 0.1649, 0.9993], ["C", 0.1697, 0.6659, 0.0122], ["C", 0.335, 0.0011, 0.0131], ["C", 0.169, 0.1678, 0.0131], ["C", 0.3346, 0.4984, 0.0135], ["C", 0.4997, 0.832, 0.0149], ["C", 0.5002, 0.3341, 0.0131], ["C", 0.6696, 0.6682, 0.0141], ["C", 0.8354, 0.0026, 0.0147], ["C", 0.6656, 0.167, 0.0136], ["C", 0.8351, 0.5036, 0.012], ["C", 0.0034, 0.8362, 0.0133], ["C", 0.9989, 0.3332, 0.0121], ["Si", 0.1667, 0.6657, 0.0535], ["Si", 0.3335, 0.001, 0.0538], ["Si", 0.168, 0.1669, 0.0538], ["Si", 0.3326, 0.4987, 0.054], ["Si", 0.4987, 0.8329, 0.0557], ["Si", 0.4989, 0.3326, 0.0538], ["Si", 0.6672, 0.666, 0.0555], ["Si", 0.8345, 0.0013, 0.0556], ["Si", 0.6663, 0.1674, 0.0541], ["Si", 0.8343, 0.5008, 0.0534], ["Si", 0.0013, 0.8337, 0.054], ["Si", 0.9996, 0.3339, 0.0534], ["C", 0.1667, 0.5, 0.0679], ["C", 0.3333, 0.8333, 0.0679], ["C", 0.1667, 1.0, 0.0679], ["C", 0.3333, 0.3333, 0.0679], ["C", 0.5, 0.6667, 0.0679], ["C", 0.5, 0.1667, 0.0679], ["C", 0.6667, 0.5, 0.0679], ["C", 0.8333, 0.8333, 0.0679], ["C", 0.6667, 1.0, 0.0679], ["C", 0.8333, 0.3333, 0.0679], ["C", 0.0, 0.6667, 0.0679], ["C", 0.0, 0.1667, 0.0679], ["Si", 0.1667, 0.5, 0.1088], ["Si", 0.3333, 0.8333, 0.1088], ["Si", 0.1667, 1.0, 0.1088], ["Si", 0.3333, 0.3333, 0.1088], ["Si", 0.5, 0.6667, 0.1088], ["Si", 0.5, 0.1667, 0.1088], ["Si", 0.6667, 0.5, 0.1088], ["Si", 0.8333, 0.8333, 0.1088], ["Si", 0.6667, 1.0, 0.1088], ["Si", 0.8333, 0.3333, 0.1088], ["Si", 0.0, 0.6667, 0.1088], ["Si", 0.0, 0.1667, 0.1088], ["C", 0.1667, 0.6667, 0.1224], ["C", 0.3333, 0.0, 0.1224], ["C", 0.1667, 0.1667, 0.1224], ["C", 0.3333, 0.5, 0.1224], ["C", 0.5, 0.8333, 0.1224], ["C", 0.5, 0.3333, 0.1224], ["C", 0.6667, 0.6667, 0.1224], ["C", 0.8333, 0.0, 0.1224], ["C", 0.6667, 0.1667, 0.1224], ["C", 0.8333, 0.5, 0.1224], ["C", 0.0, 0.8333, 0.1224], ["C", 0.0, 0.3333, 0.1224], ["Si", 0.1667, 0.6667, 0.1632], ["Si", 0.3333, 0.0, 0.1632], ["Si", 0.1667, 0.1667, 0.1632], ["Si", 0.3333, 0.5, 0.1632], ["Si", 0.5, 0.8333, 0.1632], ["Si", 0.5, 0.3333, 0.1632], ["Si", 0.6667, 0.6667, 0.1632], ["Si", 0.8333, 0.0, 0.1632], ["Si", 0.6667, 0.1667, 0.1632], ["Si", 0.8333, 0.5, 0.1632], ["Si", 0.0, 0.8333, 0.1632], ["Si", 0.0, 0.3333, 0.1632], ["C", 1.0, 0.5, 0.1767], ["C", 0.1667, 0.8333, 0.1767], ["C", 0.0, 0.0, 0.1767], ["C", 0.1667, 0.3333, 0.1767], ["C", 0.3333, 0.6667, 0.1767], ["C", 0.3333, 0.1667, 0.1767], ["C", 0.5, 0.5, 0.1767], ["C", 0.6667, 0.8333, 0.1767], ["C", 0.5, 1.0, 0.1767], ["C", 0.6667, 0.3333, 0.1767], ["C", 0.8333, 0.6667, 0.1767], ["C", 0.8333, 0.1667, 0.1767], ["Si", 1.0, 0.5, 0.2176], ["Si", 0.1667, 0.8333, 0.2176], ["Si", 0.0, 0.0, 0.2176], ["Si", 0.1667, 0.3333, 0.2176], ["Si", 0.3333, 0.6667, 0.2176], ["Si", 0.3333, 0.1667, 0.2176], ["Si", 0.5, 0.5, 0.2176], ["Si", 0.6667, 0.8333, 0.2176], ["Si", 0.5, 1.0, 0.2176], ["Si", 0.6667, 0.3333, 0.2176], ["Si", 0.8333, 0.6667, 0.2176], ["Si", 0.8333, 0.1667, 0.2176], ["C", 0.1667, 0.6667, 0.2313], ["C", 0.3333, 0.0, 0.2313], ["C", 0.1667, 0.1667, 0.2313], ["C", 0.3333, 0.5, 0.2313], ["C", 0.5, 0.8333, 0.2313], ["C", 0.5, 0.3333, 0.2313], ["C", 0.6667, 0.6667, 0.2313], ["C", 0.8333, 0.0, 0.2313], ["C", 0.6667, 0.1667, 0.2313], ["C", 0.8333, 0.5, 0.2313], ["C", 0.0, 0.8333, 0.2313], ["C", 0.0, 0.3333, 0.2313], ["H", 0.1667, 0.6667, 0.2544], ["H", 0.3333, 0.0, 0.2544], ["H", 0.1667, 0.1667, 0.2544], ["H", 0.3333, 0.5, 0.2544], ["H", 0.5, 0.8333, 0.2544], ["H", 0.5, 0.3333, 0.2544], ["H", 0.6667, 0.6667, 0.2544], ["H", 0.8333, 0.0, 0.2544], ["H", 0.6667, 0.1667, 0.2544], ["H", 0.8333, 0.5, 0.2544], ["H", 0.0, 0.8333, 0.2544], ["H", 0.0, 0.3333, 0.2544], ["La", 0.6059, 0.4955, 0.8633], ["O", 0.0005, 0.5064, 0.9617], ["La", 0.9784, 0.217, 0.9289], ["O", 0.3396, 0.1682, 0.9622], ["O", 0.0075, 0.4818, 0.6283], ["O", 0.1423, 0.6234, 0.764], ["La", 0.0888, 0.9402, 0.9299], ["O", 0.7748, 0.2702, 0.9131], ["O", 0.3558, 0.3903, 0.856], ["N", 0.2759, 0.0967, 0.7008], ["O", 0.5272, 0.8012, 0.7618], ["O", 0.3437, 0.6673, 0.6276], ["O", 0.0313, 0.3775, 0.8079], ["O", 0.1773, 0.1743, 0.9079], ["O", 0.7658, 0.7142, 0.8404], ["La", 0.6459, 0.0447, 0.7337], ["Ti", 0.2764, 0.9845, 0.7289], ["O", 0.1866, 0.3927, 0.7528], ["O", 0.6547, 0.616, 0.907], ["O", 0.3299, 0.1683, 0.6283], ["La", 0.1252, 0.1965, 0.7224], ["O", 0.524, 0.5233, 0.9652], ["O", 0.069, 0.2065, 0.6763], ["O", 0.1892, 0.4699, 0.9063], ["O", 0.8464, 0.001, 0.8108], ["Ti", 0.4375, 0.1697, 0.7857], ["O", 0.232, 0.6052, 0.6855], ["La", 0.3622, 0.3903, 0.9293], ["O", 0.5834, 0.7849, 0.694], ["O", 0.2638, 0.0912, 0.7615], ["La", 0.3575, 0.8119, 0.7946], ["O", 0.3201, 0.9666, 0.8991], ["Ti", 0.65, 0.44, 0.756], ["O", 0.7264, 0.5375, 0.6885], ["O", 0.8337, 0.692, 0.9636], ["N", 0.1596, 0.8126, 0.6339], ["La", 0.1724, 0.4422, 0.8566], ["Ti", 0.0453, 0.4164, 0.77], ["Ti", 0.6652, 0.1708, 0.6419], ["O", 0.9049, 0.8152, 0.7712], ["O", 0.9352, 0.2324, 0.8673], ["Ti", 0.7878, 0.2758, 0.874], ["O", 0.9905, 0.0276, 0.6256], ["O", 0.0862, 0.8171, 0.7307], ["O", 0.6754, 0.8526, 0.6275], ["O", 0.6009, 0.5784, 0.7492], ["O", 0.9871, 0.0088, 0.9655], ["O", 0.8752, 0.9544, 0.9118], ["La", 0.7958, 0.5115, 0.9299], ["O", 0.3277, 0.1072, 0.8183], ["O", 0.8284, 0.1709, 0.6264], ["La", 0.0129, 0.7103, 0.8555], ["O", 0.2193, 0.6864, 0.8495], ["O", 0.365, 0.4226, 0.6954], ["La", 0.8365, 0.0209, 0.6665], ["O", 0.5585, 0.2799, 0.7342], ["La", 0.8169, 0.9382, 0.8652], ["La", 0.3898, 0.8355, 0.6651], ["O", 0.5066, 0.3091, 0.901], ["La", 0.5242, 0.1318, 0.9321], ["Ti", 0.0185, 0.7122, 0.7652], ["La", 0.3858, 0.6172, 0.7257], ["La", 0.2022, 0.6693, 0.9319], ["La", 0.7687, 0.1675, 0.8086], ["O", 0.8228, 0.4619, 0.8637], ["La", 0.5031, 0.3182, 0.6839], ["O", 0.3619, 0.6687, 0.9644], ["N", 0.6366, 0.1308, 0.8543], ["La", 0.3012, 0.1456, 0.8695], ["O", 0.8139, 0.1414, 0.9649], ["O", 0.0131, 0.6994, 0.9063], ["O", 0.525, 0.8074, 0.8249], ["O", 0.8598, 0.0189, 0.721], ["O", 0.5794, 0.8522, 0.8997], ["N", 0.4569, 0.4704, 0.6313], ["La", 0.6354, 0.6545, 0.6558], ["O", 0.498, 0.9735, 0.9659], ["La", 0.6735, 0.7542, 0.7957], ["La", 0.6703, 0.7914, 0.9386], ["O", 0.1697, 0.8318, 0.9642], ["La", 0.811, 0.7744, 0.7218], ["La", 0.96, 0.6143, 0.6616], ["La", 0.0737, 0.0021, 0.8025], ["O", 0.828, 0.6545, 0.6276], ["O", 0.17, 0.3339, 0.9638], ["O", 0.1047, 0.7945, 0.8005], ["O", 0.5797, 0.3686, 0.792], ["O", 0.663, 0.1313, 0.68], ["O", 0.6673, 0.3364, 0.6284], ["La", 0.4503, 0.8876, 0.8676], ["O", 0.8692, 0.2645, 0.7595], ["O", 0.8519, 0.542, 0.7571], ["N", 0.5254, 0.0628, 0.7811], ["O", 0.3982, 0.9161, 0.7181], ["La", 0.1463, 0.0042, 0.6562], ["O", 0.662, 0.3316, 0.9645], ["La", 0.2263, 0.4351, 0.6538], ["N", 0.5083, 0.0124, 0.6286], ["O", 0.9101, 0.8441, 0.6771], ["O", 0.055, 0.9579, 0.8531]]}, "definitions": "The barrier for holes is the channel's valence edge less the insulator's, and that for electrons is the insulator's conduction edge less the channel's. By our own rule, the glass's valence edge passes over one filled level for every 20 anions, which in oxides usually puts it 0.2 to 0.7 eV under the highest, and with nitrogen can put it further. Its conduction edge passes over up to as many empty levels that are spread over fewer than ten atoms.", "run_times": ["r²SCAN and HSE06 on the channel's crystal (8 atoms): 8 s on 16 vCPUs (Intel Xeon).", "melt, quench and vibrations of the glass with PET-MAD, 6 runs (101 atoms): 1,390 to 2,125 s each on 4 vCPUs (AMD EPYC).", "r²SCAN relaxation of the glass in the DFT code, 6 runs (101 atoms): 418 to 1,112 s each on 16 vCPUs (AMD EPYC, Intel Xeon).", "levels of the glass in the DFT code, once with HSE06 and twice with dielectric-dependent PBE0, 6 runs (101 atoms): 565 to 717 s each on 16 vCPUs (Intel Xeon).", "melt and quench of the insulator on the channel with PET-MAD, 10 runs (268 atoms): 666 to 2,121 s each on 16 vCPUs (AMD EPYC, Intel Xeon).", "r²SCAN relaxation of the stack in the DFT code, 10 runs (364 atoms): 307 to 1,078 s each on 16 vCPUs (Intel Xeon)."]}